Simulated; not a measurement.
{"formula": "Ca2Au3In4Si2", "space_group": "Cmmm", "property": "electric field gradients and quadrupole couplings", "method": {"name": "r²SCAN", "program": "dft", "known_error": "In our tests on 74 crystals, 83 quadrupole couplings of various elements lay typically 10% from the measured ones, and within 25% four times in five, though small ones can be far off."}, "notes": ["Spin–orbit coupling is left out, which can move the gradients at and beside Au and In. In our tests it moved some heavy elements' by next to nothing, and Bi's in Bi₂Se₃ by over half."], "caution": "Some of these results are doubtful; see the notes after them.", "structure": {"cell": {"a": 4.332, "b": 25.831, "c": 4.474}, "sites": [["Ca", "4i", 0, 0.1828, 0], ["Au", "2a", 0, 0, 0], ["Au", "4j", 0, 0.3635, 0.5], ["In", "4i", 0, 0.4306, 0], ["In", "4j", 0, 0.0665, 0.5], ["Si", "4j", 0, 0.2709, 0.5]], "relaxed_in": "r²SCAN", "starting_structure": "a calculated one, made by putting other elements into a structure from the Materials Project or the Crystallography Open Database and relaxing it with the learned potential PET-OMat"}, "values": {"sites": null}, "ground_state": {"method": "r²SCAN", "program": "dft", "energy_above_hull_meV_per_atom": 39, "magnetic_order": "none"}, "notes_on_the_results": {"notes": ["The gradients are for atoms at rest. Vzz is the tensor's principal value of largest size, in 10²¹ V/m², and η its asymmetry. C_Q is the size of eQVzz/h, for ¹⁹⁷Au, which has spin 3/2 and Q = +547 mb (Stone, IAEA, INDC(NDS)-0833, 2021). A site's number counts its element's sites in the structure's order. None is given as a value, since a gradient at Au didn't settle.", "The gradient at Au1 didn't settle, since its Vzz of about +0.93 changes by 1.34 on a coarser mesh of k-points.", "At Au2, Vzz = −23.8 along b (towards a neighbouring Si) and η = 0.35, so ¹⁹⁷Au has C_Q = 314 MHz and its NQR line at 160 MHz.", "By Löwdin's projections, Au2's d orbitals hold 9.61 electrons, and dxy + dx²−y² − (dxz + dyz)/2 − dz² is +0.07, with z along the axis of Vzz. These counts move charge from anions to cations, so they compare only between sites with like neighbours, and to about 0.03 electron. A positive imbalance makes Vzz more positive, but uneven p orbitals, which aren't counted, often outweigh it.", "Vzz at other sites: Ca +0.77, In1 −1.56, In2 +2.94, Si +2.70.", "At another element's site that isn't called unsure, a coarser mesh of k-points may change the gradient by up to a quarter, or by 0.04 × 10²¹ V/m² where it is small."]}, "run_times": {"this_property": ["r²SCAN single point with electric field gradients, 2 runs (11 atoms, 800 eV cutoff): 22 s (495 k-points) and 35 s (800 k-points) on 16 vCPUs (AMD EPYC).", "r²SCAN single point (11 atoms, 432 k-points): 10 s on 16 vCPUs (AMD EPYC).", "Together these used 18 vCPU-minutes."]}}